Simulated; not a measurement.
{"subject": "Segregation of Cl in place of Si to the coincidence interface of Si-terminated CoSi2(111) with Ru(0001)", "series": ["Guests in place of Si at the coincidence interface of Si-terminated CoSi2(111) with Ru(0001), in which the guest changes", "Cl in place of Si at the interfaces of CoSi2 (fluorite), in which the other material or the faces that meet changes"], "method": "Plane-wave PAW r²SCAN, at a cutoff of 510 eV, with no spin–orbit coupling, zero-point energy or entropy. The periodic cell has 157 sites and one guest for every 0.86 nm² of the interface, 9.9 Å from its images. Its size is fixed, and its second interface, whose atoms are held, is 15.3 Å away across the CoSi2. The learned potential PET-MAD proposed forms at the interface from 48 starts. r²SCAN relaxed 6 of those forms, mostly the likeliest to be lowest. The perfect crystal, in a cell of 96 sites, was searched likewise. Throughout, the perfect crystal included, the guest replaces one Si atom. It may prefer another sort of site, which isn't compared here. A guest beside a vacancy wasn't tried, and a large one may lie lower there. Nor was it tried on the sites of the Ru or inside that, where it may lie lower. Relaxations ran to 0.015 eV/Å, looser than the program's default, on 4 k-points with a Gaussian smearing of 0.25 eV. Each energy is a single point on 27 k-points, at a smearing of 0.15 eV, with a search for lower electronic states, extrapolated to no smearing. In those the program solves a few k-points and interpolates to the rest, which isn't its default, and the search's trials take a coarser mesh. The other cells' meshes are about as dense. The other methods are such single points on r²SCAN's lowest structures, scaled to their own volume of CoSi2: PBEsol (390 eV, lengths × 0.9993) and RPBE (390 eV, lengths × 1.0144). Neighbours are an element's atoms up to 1.25 times as far as its nearest. A segregation energy is a form's energy less that of the guest's lowest form in the perfect crystal, so a negative one means that the interface binds it. The perfect crystal's lowest form was also relaxed in r²SCAN in a cell of 324 sites. That changes its lowest energy by -0.10 eV in r²SCAN, and the segregation energies count from there. PBEsol and RPBE take r²SCAN's change. Whether the guest would dissolve or precipitate isn't tested.", "known_errors": "In our tests on 6 cases at interfaces, twice the area moved the lowest segregation energy by 0.04 eV on average (8% of the mean size, and at most 0.11 eV), and the change in the work of separation by 0.07 eV on average (8% of the mean size, and at most 0.18 eV). Harder searches on other potentials found a form over 0.05 eV lower, in the bulk or at the interface, in none of 20 random cases, and on the faces in 4 of 20. None of those tests had a compound wire or SiO2. ", "lab_check": "Too few measurements could be compared to pass or fail our segregation energies at interfaces. Against the only one, a loosely measured enthalpy at Al's interface with Al₂O₃, r²SCAN bound the guest too weakly, by 57% of the measured size.", "clean_interface": {"method": "r²SCAN", "surface_cells_of_wire_and_partner": [7, 13], "angle_between_their_shortest_lattice_vectors_deg": 5.2, "wire_strain_percent": 0, "partner_principal_strains_percent": [2.0, 2.0], "wire_thickness_A": 15.3, "partner_thickness_A": 8.5, "wire_atoms_in_a_full_layer": 21, "wire_atoms_added_at_the_interface": 0, "wires_outer_layers": [{"atoms": 21, "spacing_from_the_partners_first_layer_A": 2.6}], "pairs_across_the_interface": {"Co-Ru": {"shortest_A": 2.7, "within_3.26_A": {"pairs_per_nm2": 17.5, "mean_A": 2.77}}, "Si-Ru": {"shortest_A": 2.28, "within_3.08_A": {"pairs_per_nm2": 29.2, "mean_A": 2.61}}}, "a_layer_of_the_wire": "It has 3 planes, over which its values are means. The outermost plane is 1.89 Å from the partner's first layer.", "work_of_separation_J_m2": 3.85, "work_of_parting_one_layer_within_the_wire_J_m2": 3.13, "found_by": "learned potentials' searches over translations and the number of the wire's formula units, with the lowest forms relaxed in r²SCAN. The orientation and termination were chosen, and the interface was kept sharp."}, "in_the_perfect_crystal": [{"form": "in place of Si", "r²SCAN": {"site_without_the_guest": {"neighbours": "4 Co at a mean 2.30 Å and 6 Si at a mean 2.66 Å", "Voronoi_volume_A3": 13.5}, "guest_to_neighbours_A": {"Co": [2.25, 2.26, 2.26, 2.26], "Si": [2.79, 2.79, 2.79, 2.8, 2.8, 2.8]}, "guest_Voronoi_volume_A3": 14.3, "largest_move_of_the_host_A": 0.14, "guest_Bader_charge_e": -0.56}}], "at_the_interface": [{"form": "in place of Si, 1.0 Å from the plane", "such_places_per_nm2": 3.5, "r²SCAN": {"site_without_the_guest": {"neighbours": "3 Co at a mean 2.28 Å, 3 Ru at a mean 2.62 Å and 3 Si at a mean 2.63 Å", "Voronoi_volume_A3": 13.1}, "guest_off_that_site_A": 0.46, "guest_to_neighbours_A": {"Co": [2.19, 2.21, 2.24], "Ru": [2.24], "Si": [2.71, 2.74, 2.81]}, "guest_Voronoi_volume_A3": 13.9, "largest_move_of_the_host_A": 0.34, "guest_Bader_charge_e": -0.59, "segregation_energy_eV": -0.43}}, {"form": "in place of Si, 2.4 Å from the plane (the roomiest site)", "such_places_per_nm2": 3.5, "r²SCAN": {"site_without_the_guest": {"neighbours": "4 Co at a mean 2.34 Å and 6 Si at a mean 2.66 Å", "Voronoi_volume_A3": 13.6}, "guest_off_that_site_A": 0.31, "guest_to_neighbours_A": {"Co": [2.26, 2.31, 2.34, 2.75], "Si": [2.57, 2.84, 2.93, 2.93, 2.94, 2.98]}, "guest_Voronoi_volume_A3": 15.6, "largest_move_of_the_host_A": 0.34, "guest_Bader_charge_e": -0.57, "segregation_energy_eV": -0.27}}, {"form": "in place of Si, 2.4 Å from the plane", "such_places_per_nm2": 1.17, "r²SCAN": {"site_without_the_guest": {"neighbours": "4 Co at a mean 2.30 Å, 6 Si at a mean 2.69 Å and 1 Ru at a mean 2.79 Å", "Voronoi_volume_A3": 13.0}, "guest_to_neighbours_A": {"Co": [2.29, 2.29, 2.29, 2.3], "Si": [2.83, 2.83, 2.83, 2.93, 2.93, 2.94]}, "guest_Voronoi_volume_A3": 14.6, "largest_move_of_the_host_A": 0.6, "guest_Bader_charge_e": -0.59, "segregation_energy_eV": -0.14}}, {"form": "in place of Si, 0.9 Å from the plane", "such_places_per_nm2": 1.17, "r²SCAN": {"site_without_the_guest": {"neighbours": "3 Co at a mean 2.29 Å, 3 Ru at a mean 2.46 Å and 3 Si at a mean 2.72 Å", "Voronoi_volume_A3": 13.1}, "guest_to_neighbours_A": {"Co": [2.32, 2.32, 2.32], "Ru": [2.39, 2.39, 2.39], "Si": [2.95, 2.96, 2.96, 3.52, 3.53, 3.53, 3.55, 3.55, 3.56]}, "guest_Voronoi_volume_A3": 13.4, "largest_move_of_the_host_A": 0.12, "guest_Bader_charge_e": -0.58, "segregation_energy_eV": -0.12}}, {"form": "in place of Si, 2.5 Å from the plane", "such_places_per_nm2": 3.5, "r²SCAN": {"site_without_the_guest": {"neighbours": "4 Co at a mean 2.32 Å and 6 Si at a mean 2.60 Å", "Voronoi_volume_A3": 13.0}, "guest_off_that_site_A": 0.43, "guest_to_neighbours_A": {"Co": [2.13, 2.14, 2.15], "Si": [2.58, 2.63, 2.67, 2.8, 2.81, 2.87]}, "guest_Voronoi_volume_A3": 13.9, "largest_move_of_the_host_A": 0.17, "guest_Bader_charge_e": -0.61, "segregation_energy_eV": -0.09}}, {"form": "in place of Si, 0.9 Å from the plane (the tightest site)", "such_places_per_nm2": 3.5, "r²SCAN": {"site_without_the_guest": {"neighbours": "3 Co at a mean 2.27 Å, 3 Ru at a mean 2.51 Å and 3 Si at a mean 2.64 Å", "Voronoi_volume_A3": 12.4}, "guest_off_that_site_A": 0.34, "guest_to_neighbours_A": {"Co": [2.21, 2.22, 2.31], "Ru": [2.32, 2.74], "Si": [2.69, 2.81, 2.82]}, "guest_Voronoi_volume_A3": 13.6, "largest_move_of_the_host_A": 0.6, "guest_Bader_charge_e": -0.61, "segregation_energy_eV": 0.3}}], "lowest_form": {"segregation_energy_eV": {"r²SCAN": -0.43, "PBEsol": -0.25, "RPBE": -0.19}, "agreement": "The methods agree on the sign. In r²SCAN, PBEsol and RPBE the interface binds the guest. They span 0.24 eV, or 56% of the largest."}, "cohesion": {"method": "The cell is parted between its two materials by 13 Å of vacuum, with a dipole correction, and relaxed. The change in the work of separation is the guest's energy on the faces less that in its lowest form at the interface (Rice and Wang's measure), so a positive one strengthens it and a negative one embrittles it. This is ideal brittle parting, with no plasticity, and it matters only as far as the guest gathers there. r²SCAN relaxed 2 of the potential's forms on the faces. The two materials stay joined at the cell's second interface.", "lab_check": "This sort missed its lab check, of the sign of a guest's effect on adhesion. With the guest in the lowest form that counted on either face, r²SCAN (in some cases r²SCAN+rVV10) had the right sign in 12 of 13 cases where it lowers a measured adhesion, and in 6 of 11 where it raises one (3 of 11 before we found values on oxides' faces unsound, and stopped counting them). With the guest kept on the wire's face those were 9 of 13 and 9 of 11. Most of the measurements are loose, and a bare face can be far more reactive than a real one.", "with_the_guest_on_the_face_of_the_wire": {"form": "in place of Si, 0.8 Å beyond the outermost plane of the face of CoSi2", "r²SCAN": {"site_without_the_guest": {"neighbours": "3 Co at a mean 2.27 Å and 3 Si at a mean 2.59 Å"}, "guest_off_that_site_A": 0.76, "guest_to_neighbours_A": {"Co": [2.41, 2.41, 2.41], "Si": [3.18, 3.19, 3.19, 3.84, 3.84, 3.84, 3.85, 3.86, 3.86]}, "largest_move_of_the_host_A": 0.19, "guest_Bader_charge_e": -0.53, "change_in_work_function_eV": -0.13, "segregation_energy_eV": -3.52}, "change_in_work_of_separation_eV_per_guest": {"r²SCAN": -3.09, "PBEsol": -2.79, "RPBE": -3.05}, "at_this_coverage": {"r²SCAN": {"J_m2": -0.58, "percent_of_the_clean_work": -15.0}}, "agreement": "The methods agree on the sign. In r²SCAN, PBEsol and RPBE it lowers the work of this parting, which isn't the easiest. They span 0.30 eV, or 10% of the largest."}, "with_the_guest_on_the_face_of_the_other_material": {"form": "1.9 Å beyond the outermost plane of the face of Ru, with one Si site left empty on the other face", "r²SCAN": {"site_without_the_guest": {"neighbours": "3 Co at a mean 2.27 Å and 3 Si at a mean 2.59 Å"}, "guest_to_neighbours_A": {"Ru": [2.48, 2.48, 2.49]}, "largest_move_of_the_host_A": 0.07, "guest_Bader_charge_e": -0.5, "change_in_work_function_eV": 0.01, "segregation_energy_eV": -3.86}, "change_in_work_of_separation_eV_per_guest": {"r²SCAN": -3.43, "PBEsol": -3.17, "RPBE": -3.52}, "at_this_coverage": {"r²SCAN": {"J_m2": -0.64, "percent_of_the_clean_work": -16.7}}, "agreement": "The methods agree on the sign. In r²SCAN, PBEsol and RPBE it lowers the work of separation of the interface. They span 0.35 eV, or 10% of the largest."}, "notes_on_the_results": {"doubts": ["The clean CoSi2 parts more easily within itself, so this isn't where the joint would break, and its own atoms may also gain by staying on the other face."]}}, "structure": {"about": "The lowest form at the interface, relaxed in r²SCAN, in Å, from the guest outwards. The interface is normal to z.", "cell": [[9.396, 3.255, 0.0], [-7.517, 6.51, 0.0], [5.638, -1.085, 23.791]], "atoms": "Cl 0.00 0.00 0.00; Co -0.04 -2.09 -0.63; Co 1.84 1.11 -0.50; Ru 0.29 0.04 2.22; Co -1.91 1.09 -0.44; Si 1.96 -1.16 -1.47; Si -0.05 2.30 -1.50; Si -2.05 -1.16 -1.52; Ru -2.39 -0.13 2.08; Ru -0.82 -2.42 2.03; Ru -1.28 2.23 2.10; Si 1.79 1.05 -2.87; Ru 1.94 -2.15 2.05; Ru 1.46 2.47 2.12; Si -1.93 1.04 -2.85; Si -0.07 -2.18 -2.95; Ru 2.98 0.39 2.12; Si 1.69 -3.34 0.06; Si -3.76 -0.20 0.10; Si -1.98 -3.24 0.10; Si 1.74 3.42 0.05; Si -1.78 3.40 0.13; Si 3.86 -0.11 0.08; Co 1.83 -1.12 -3.69; Co -0.09 2.11 -3.72; Co -1.95 -1.10 -3.74; Co 3.67 -2.32 -0.42; Ru -1.02 -0.91 4.15; Si 3.66 2.14 -1.40; Si -0.06 -0.04 -4.49; Ru 0.15 1.66 4.18; Co -0.05 4.44 -0.81; Si -3.78 2.08 -1.34; Si -0.03 -4.29 -1.44; Co -3.84 -2.26 -0.79; Ru 1.80 -0.64 4.16; Ru -4.01 2.11 1.55; Ru -2.61 1.41 4.14; Ru 0.63 -3.11 4.08; Si 3.69 -2.26 -2.89; Si -0.09 4.33 -3.05; Ru 4.62 -1.89 2.00; Si -3.86 -2.22 -3.03; Ru 2.96 1.96 4.14; Ru -5.23 -0.37 2.02; Ru -3.72 -1.09 4.06; Co -3.83 2.10 -3.62; Co -5.64 1.02 -0.41; Si 3.65 -0.01 -4.51; Si 1.78 3.23 -4.48; Si 1.83 -3.30 -4.45; Si 5.52 -1.16 -1.51; Si -1.98 3.18 -4.48; Si -1.97 -3.29 -4.48; Si -3.87 -0.04 -4.46; Ru 1.31 4.21 4.06; Ru 3.39 -2.89 4.08; Ru 5.76 0.61 1.89; Ru 4.57 -0.34 4.06; Ru 0.32 0.03 6.12; Si 1.76 -1.14 -6.01; Si -0.13 2.11 -6.02; Si -2.00 -1.13 -6.02; Si -5.71 1.04 -2.83; Ru -2.42 -0.18 6.24; Ru -0.86 -2.49 6.21; Ru -1.30 2.33 6.20; Co 5.50 -1.15 -3.76; Ru -5.27 1.20 4.07; Co -0.13 -0.05 -6.79; Ru 1.48 2.64 6.10; Ru 1.98 -2.22 6.19; Ru 3.15 0.33 6.10; Co -5.76 -1.10 -3.68; Ru -6.74 1.79 1.99; Si -3.88 2.11 -5.96; Co 3.61 -0.05 -6.80; Ru -4.00 2.09 6.27; Co -2.03 3.20 -6.77; Ru 6.11 -2.60 4.06; Co -2.01 -3.31 -6.76; Co -3.89 -0.04 -6.75; Ru 0.78 -4.68 6.22; Si -0.12 -2.23 -7.50; Ru 7.41 -1.75 1.87; Si 1.74 1.04 -7.57; Si -2.02 1.03 -7.56; Ru 4.69 -1.92 6.22; Ru 4.27 2.89 6.19; Si 5.50 -1.14 -6.04; Ru 0.29 1.60 8.12; Ru 7.25 -0.11 4.04; Ru -0.87 -0.89 8.23; Ru 1.82 -0.48 8.12; Si -5.77 -1.13 -6.00; Ru 5.87 0.57 6.18; Si -0.14 4.28 -7.50; Si 3.61 -2.23 -7.56; Co -7.56 2.15 -3.69; Si -3.89 -2.22 -7.50; Ru 2.87 1.89 8.12; Ru 0.64 -3.02 8.27; Ru -2.47 1.39 8.38; Si -0.18 -0.03 -9.08; Ru -3.74 -1.12 8.27; Ru 4.57 -0.24 8.23; Co -5.75 3.19 -6.74; Ru 3.39 -2.76 8.38; Si -5.77 1.03 -7.55; Si 3.55 -0.09 -9.09; Ru 7.40 -1.64 6.18; Si -2.09 3.19 -9.06; Si -2.06 -3.32 -9.04; Si -3.92 -0.05 -9.05; Si -7.64 2.11 -6.00; Ru -5.34 1.13 8.38; Co -0.14 -2.22 -9.78; Co 1.69 1.02 -9.90; Co -2.08 1.06 -9.89; Co -7.64 -0.06 -6.78; Si 1.70 -1.39 10.20; Si -0.43 2.16 10.20; Si -2.20 -0.98 10.17; Co -0.18 4.22 -9.78; Ru 6.20 -2.61 8.27; Co 1.66 1.00 10.50; Si -2.06 -1.16 -10.50; Co -3.98 -2.22 -9.78; Si 1.71 -1.14 -10.69; Si -0.19 2.07 -10.69; Co -0.32 -2.22 10.66; Si 3.71 2.24 10.20; Si -5.80 3.16 -9.04; Co -2.13 1.06 11.07; Ru 7.30 -0.08 8.84; Co -3.98 4.24 -9.89; Co -5.77 1.00 -9.88; Si 5.30 -1.35 10.17; Si -0.19 -0.07 11.62; Si -3.95 2.10 -10.74; Si 3.54 -4.42 10.18; Co 3.51 -2.31 11.07; Si -7.66 -0.08 -9.07; Si 5.46 -1.16 -10.49; Co 5.44 0.90 10.66; Si 3.51 -0.07 11.62; Si 1.66 3.14 11.62; Si -5.85 -1.14 -10.69; Ru 8.80 -2.36 8.23; Si 1.61 -3.34 11.77; Co 3.60 4.26 11.07; Si -3.95 -0.12 11.77; Co 7.37 -2.18 10.66; Si -7.70 2.10 -10.50; Si 5.44 -3.29 11.77; Si 7.30 -0.08 11.64; Si 9.39 -1.18 10.17"}, "run_times": ["relaxations with the learned potential PET-MAD, which propose the guest's sites, 3 runs (96 to 157 atoms): 51 to 274 s each on 16 vCPUs (AMD EPYC, Intel Xeon).", "r²SCAN relaxation, 13 runs (96 to 157 atoms): 60 to 1,362 s each on 8 vCPUs (AMD EPYC, Intel Xeon).", "r²SCAN single point, with a search for lower electronic states, in the DFT code, 4 runs (96 atoms): 323 to 506 s each on 8 vCPUs (AMD EPYC).", "PBEsol stresses of the perfect crystal, for its lattice, in the DFT code (3 atoms): 6 s on 16 vCPUs (AMD EPYC).", "PBEsol single point, with a search for lower electronic states, in the DFT code, 2 runs (96 atoms): 156 to 176 s each on 8 vCPUs (AMD EPYC).", "RPBE stresses of the perfect crystal, for its lattice, in the DFT code (3 atoms): 6 s on 16 vCPUs (AMD EPYC).", "RPBE single point, with a search for lower electronic states, in the DFT code, 2 runs (96 atoms): 163 to 203 s each on 8 vCPUs (AMD EPYC).", "r²SCAN single point, with a search for lower electronic states, in the DFT code, 8 runs (157 atoms): 787 to 1,864 s each on 16 vCPUs (AMD EPYC, Intel Xeon).", "PBEsol single point, with a search for lower electronic states, in the DFT code, 2 runs (157 atoms): 888 to 1,162 s each on 16 vCPUs (Intel Xeon).", "PBEsol single point, with a search for lower electronic states, in the DFT code (157 atoms): 26 s on one H200.", "RPBE single point, with a search for lower electronic states, in the DFT code, 2 runs (157 atoms): 353 to 1,054 s each on 16 vCPUs (Intel Xeon).", "RPBE single point, with a search for lower electronic states, in the DFT code (157 atoms): 28 s on one H200.", "r²SCAN relaxation (157 atoms): 15 s on one H200.", "r²SCAN relaxation, 4 runs (157 to 324 atoms): 14 to 19 s each on one H100.", "r²SCAN single point, with a search for lower electronic states, in the DFT code, 4 runs (157 to 324 atoms): 74 to 93 s each on one H100.", "PBEsol single point, with a search for lower electronic states, in the DFT code, 2 runs (157 atoms): 27 s each on one H100.", "RPBE single point, with a search for lower electronic states, in the DFT code, 2 runs (157 atoms): 29 s each on one H100."]}